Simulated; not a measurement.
{"material": "amorphous Tb₀.₉Ta₀.₁O₁.₃₇N₀.₁₅ on GaN", "family": "amorphous insulators on GaN and silicon carbide", "design": {"channel": "GaN", "host": "Tb", "guest": "Ta", "share": 0.1, "nitrogen": 0.1}, "what": "band alignment of amorphous Tb₀.₉Ta₀.₁O₁.₃₇N₀.₁₅ on GaN(0001)", "method": "The line-up is the mean of 10 stacks in r²SCAN, and the insulator's edges are the median of 6 vibrating cells in dielectric-dependent PBE0. All were quenched with the learned potential PET-MAD. The channel's edges are HSE06's, with spin–orbit coupling. The code is our DFT code, but for the channel's lattice and spin–orbit shift and the permittivity, which are VASP's. The interfaces are abrupt, with no interlayer. A stack has a gap if r²SCAN gives it over 0.3 eV at its one k-point. The others are averaged in, and the barriers are unsound if they are the majority. The optical permittivity is from r²SCAN in VASP.", "check_against_measurements": {"summary": "Barriers for holes were compared with 18 photoemission values from three groups, mostly of simple oxides on GaN. A change of insulator within one group's values was 0.63 eV off, against 1.03 eV for predicting no change, but among the metal oxides alone it was hardly better than predicting no change. Barriers for electrons failed the same check (1.6 eV off, no better than no change), and oxynitrides, the interface's own dipole and the other properties are unchecked.", "properties": {"barrier for holes": {"bar": "missed, with an error in a change of 0.63 eV, where 0.5 was allowed and predicting no change gives 1.03", "least_change_taken_as_resolved": "0.65 eV"}}, "failed": {"barrier for electrons": "an error in a change of 1.63 eV, against a bar of 0.50 and 1.60 for predicting no change"}}, "known_limit": "Against 12 measured cases on GaN and SiC, ten of this method's conduction edges were within about 0.8 eV, as often high as low. MgO's was about 3 eV too low, and that of an oxide of Al and Ti 1.5 eV too high. So a change in the barrier for electrons between insulators was no better than predicting none. Where our DFT code holds a lanthanide's 4f shell in the core, it uses pslibrary's PAW files with an added f projector. That projector was set by agreement with VASP, so a repeat in VASP isn't wholly independent.", "caveats": ["The learned potential treated Tb as Y. DFT has Tb with its 4f shell in the core, so the edges leave out any 4f levels.", "By our own rule, a cell is partly crystallised if its cations' strongest Bragg peak is over half a perfect crystal's. Glassy ones have 0.15 to 0.4 of it, and some lie between.", "The hybrid's gaps of these glasses can miss those of real films by about 2 eV either way. Silica's is 9.9 eV against a measured 8.9 (Afanas'ev and Stesmans, 2000), and MgO's barriers on GaN are 2.3 eV for holes and 0.1 for electrons, against a measured 1.2 and 2.8 (Supardan and colleagues, 2019)."], "percent_of_stacks_with_a_gap": 100.0, "channel_gap_ev": 3.154, "values": {"electron_barrier_ev": 1.433, "hole_barrier_ev": 0.089, "insulator_gap_ev": 4.676, "density_g_cm3": 7.969, "optical_permittivity": 4.113}, "standard_errors_of_sampling": {"electron_barrier_ev": 0.187, "hole_barrier_ev": 0.249, "insulator_gap_ev": 0.149, "density_g_cm3": 0.047, "optical_permittivity": 0.037}, "partly_crystallised_but_counted_with_the_rest": {"stacks": "0 of 10", "cells_of_the_glass": "3 of 6"}, "definitions": "The barrier for holes is the channel's valence edge less the insulator's, and that for electrons is the insulator's conduction edge less the channel's. By our own rule, the glass's valence edge passes over one filled level for every 20 anions, which in oxides usually puts it 0.2 to 0.7 eV under the highest, and with nitrogen can put it further. Its conduction edge passes over up to as many empty levels that are spread over fewer than ten atoms.", "run_times": ["r²SCAN and HSE06 on the channel's crystal in our DFT code (4 atoms): 11 s on 16 vCPUs (Intel Xeon).", "melt, quench and vibrations of the glass with PET-MAD, 6 runs (101 atoms): 936 to 1,481 s each on 4 vCPUs (AMD EPYC, Intel Xeon).", "r²SCAN relaxation of the glass in our DFT code, 6 runs (101 atoms): 205 to 539 s each on 16 vCPUs (AMD EPYC, Intel Xeon).", "levels of the glass in our DFT code, once with HSE06 and twice with dielectric-dependent PBE0, 6 runs (101 atoms): 246 to 624 s each on 16 vCPUs (AMD EPYC, Intel Xeon).", "melt and quench of the insulator on the channel with PET-MAD, 10 runs (280 atoms): 684 to 1,571 s each on 16 vCPUs (AMD EPYC, Intel Xeon).", "r²SCAN relaxation of the stack in our DFT code, 10 runs (370 atoms): 398 to 1,507 s each on 16 vCPUs (AMD EPYC, Intel Xeon)."]}